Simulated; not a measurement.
{"formula": "Ba2Pd5Cu5", "space_group": "Pmmm", "property": "orbital make-up of the electronic states", "method": {"name": "r²SCAN, with Löwdin's projections of the states", "program": "our DFT code", "known_error": "In our tests on 61 crystals, our DFT code and VASP agreed within 0.05 eV on a centre and 1 point on a share nine times in ten, but another choice of orbitals often changes a share by 10 to 60% of itself, and typically moves a centre by 0.1 eV, or by 0.3 for an early metal's d and 0.7 for a metal's p."}, "notes": ["Our DFT code projects the states on free atoms' orbitals, made orthogonal by Löwdin's method, and our own script averages over energy, so counts and shares are approximate.", "A shell's centre is the mean energy of the middle 80% of its filled states, over all its element's atoms, and its marks are the means around their 10% and 90% points. Its count includes its share of the bonds, so a formally empty shell has one too.", "Energies are from the Fermi level, and states are counted down to −12 eV, or −17 for Ba 5p. A shell may have gaps between its marks, so its centre is a mean and needn't be a level. Weight in a distant band can pull a mark far out, and the centre too.", "Densities of states are of both spins, and are converged to about 5%, except beside narrow peaks and in dips. Those at the Fermi level are averaged over about 0.1 eV, so beside a steep edge they take in its tail.", "The empty d shell of Ba is projected on for the shares, and not for the counts.", "The d shell of Ba is wide enough to take in part of the neighbours' states, so its weight at the Fermi level can be too high.", "These states are calculated without spin–orbit coupling, which would split Ba 5p."], "caution": "Some of these results are doubtful; see the notes after them.", "structure": {"cell": {"a": 4.242, "b": 5.306, "c": 9.534}, "sites": [["Ba", "1a", 0, 0, 0], ["Ba", "1g", 0, 0.5, 0.5], ["Pd", "1d", 0.5, 0, 0.5], ["Pd", "2q", 0, 0, 0.3162], ["Pd", "2r", 0, 0.5, 0.165], ["Cu", "1f", 0.5, 0.5, 0], ["Cu", "4v", 0.5, 0.2525, 0.2462]], "relaxed_in": "r²SCAN", "starting_structure": "a calculated one from the Alexandria database"}, "values": {"filled_shells": {"Ba 5p": {"electrons_per_atom": 6.0, "centre_eV": -13.1, "lower_mark_eV": -13.3, "upper_mark_eV": -11.6}, "Pd 4d": {"electrons_per_atom": 9.6, "centre_eV": -2.53, "lower_mark_eV": -4.1, "upper_mark_eV": -1.0}, "Cu 3d": {"electrons_per_atom": 9.8, "centre_eV": -2.48, "lower_mark_eV": -3.7, "upper_mark_eV": -1.4}}, "states_at_the_fermi_level_per_eV_per_atom": 0.27, "mean_states_per_eV_per_atom_in_ranges_from_the_fermi_level": {"−1.5 to 0 eV": 1.07, "−0.3 to 0 eV": 0.32, "0 to 0.3 eV": 0.28, "0 to 1.5 eV": 0.31}, "shares_at_the_fermi_level_percent": {"Pd 4d": 24, "Ba 5d": 16, "Cu 3d": 10, "the rest": 50}, "states_at_the_fermi_level_per_eV_per_atom_of_its_element": {"Ba 5d": 0.25, "Pd 4d": 0.16, "Cu 3d": 0.066}}, "ground_state": {"method": "r²SCAN", "program": "our DFT code", "energy_above_hull_meV_per_atom": 73, "magnetic_order": "none"}, "notes_on_the_results": {"notes": ["Within 1.5 eV of the Fermi level the density of states, per eV and atom and averaged over about 0.1 eV, is highest (2.73) at the lower end of that range. Within 1.5 eV of the Fermi level it is lowest (0.21) at +0.90 eV.", "The rest of the states lies in shells that aren't named, such as most elements' outer s, or in no orbital, as between the atoms. At the Fermi level it is so large that the named shells are a poor description. Most metals' empty p shells aren't projected on, so their neighbours' counts and shares take in part of that weight."]}, "run_times": {"this_property": ["Our DFT code, r²SCAN single point with density of states, 2 runs (12 atoms, 252 k-points, 1,456-point k-mesh for the density of states): 54 to 99 s each on 16 vCPUs (Intel Xeon).", "Of these, the runs added for the analysis of the shells (methods run: r²SCAN) used 14 vCPU-minutes.", "Of these, the runs added for the analysis of the Fermi level (methods run: r²SCAN) used 26 vCPU-minutes.", "A calculation may also rest on runs that weren't added for it."]}}